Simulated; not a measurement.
{"formula": "C15H13Cl2N3O5", "space_group": "Cc", "property": "orbital make-up of the electronic states", "method": {"name": "r²SCAN+rVV10, with Löwdin's projections of the states", "program": "our DFT code", "known_error": "In our tests on 61 crystals, our DFT code and VASP agreed within 0.05 eV on a centre and 1 point on a share nine times in ten, but another choice of orbitals often changes a share by 10 to 60% of itself, and typically moves a centre by 0.1 eV, or by 0.3 for an early metal's d and 0.7 for a metal's p."}, "notes": ["Our DFT code projects the states on free atoms' orbitals, made orthogonal by Löwdin's method, and our own script averages over energy, so counts and shares are approximate.", "A shell's centre is the mean energy of the middle 80% of its filled states, over all its element's atoms, and its marks are the means around their 10% and 90% points. Its count includes its share of the bonds, so a formally empty shell has one too.", "Energies are from the valence-band top, and states are counted down to −12 eV. A shell may have gaps between its marks, so its centre is a mean and needn't be a level. Weight in a distant band can pull a mark far out, and the centre too.", "The shares of the highest filled and the lowest empty state are means over any states that are degenerate with them. Those within 0.3 eV can differ, since a flatter band nearby can outweigh that state.", "The rest of the states lies in shells that aren't named, such as most elements' outer s, or in no orbital, as between the atoms.", "The remaining notes are on the crystal's structure and ground state.", "In a crystal of molecules, the gap in r²SCAN+rVV10 was typically 35 to 45% narrower than by G₀W₀ in our tests."], "caution": "Some of these results are doubtful; see the notes after them.", "values": {"filled_shells": {"C 2p": {"electrons_per_atom": 2.6, "centre_eV": -5.41, "lower_mark_eV": -9.5, "upper_mark_eV": -1.6}, "H 1s": {"electrons_per_atom": 0.6, "centre_eV": -5.51, "lower_mark_eV": -9.3, "upper_mark_eV": -3.0}, "O 2p": {"electrons_per_atom": 4.4, "centre_eV": -3.78, "lower_mark_eV": -8.3, "upper_mark_eV": -1.0}, "N 2p": {"electrons_per_atom": 2.7, "centre_eV": -6.12, "lower_mark_eV": -10.3, "upper_mark_eV": -1.0}, "Cl 3p": {"electrons_per_atom": 5.1, "centre_eV": -3.44, "lower_mark_eV": -6.7, "upper_mark_eV": -1.6}}, "shares_within_0.3_eV_of_the_valence_band_top_percent": {"C 2p": 51, "O 2p": 26, "N 2p": 16, "H 1s": 4, "Cl 3p": 1, "the rest": 2}, "shares_within_0.3_eV_of_the_conduction_band_bottom_percent": {"O 2p": 53, "N 2p": 39, "H 1s": 3, "C 2p": 2, "the rest": 3}, "shares_of_the_highest_filled_state_percent": {"C 2p": 49, "O 2p": 26, "N 2p": 19, "H 1s": 4, "Cl 3p": 1, "the rest": 2}, "shares_of_the_lowest_empty_state_percent": {"O 2p": 53, "N 2p": 39, "H 1s": 3, "C 2p": 2, "the rest": 3}}, "structure": {"cell": {"a": 9.93, "b": 20.905, "c": 7.343, "beta": 91.22}, "sites": [["C", "4a", 0, 0.0125, 0], ["C", "4a", 0.0208, 0.1884, 0.7683], ["C", "4a", 0.0708, 0.4299, 0.7703], ["C", "4a", 0.1792, 0.3561, 0.5647], ["C", "4a", 0.26, 0.1614, 0.3999], ["C", "4a", 0.2689, 0.1071, 0.5081], ["C", "4a", 0.2814, 0.4609, 0.6286], ["C", "4a", 0.2855, 0.2805, 0.3443], ["C", "4a", 0.2897, 0.3414, 0.4514], ["C", "4a", 0.3059, 0.2211, 0.4597], ["C", "4a", 0.3292, 0.1126, 0.6794], ["C", "4a", 0.3688, 0.2237, 0.6311], ["C", "4a", 0.3819, 0.1702, 0.7418], ["C", "4a", 0.391, 0.2835, 0.1965], ["C", "4a", 0.3931, 0.3841, 0.4406], ["H", "4a", 0.0161, 0.007, 0.855], ["H", "4a", 0.0611, 0.2198, 0.8752], ["H", "4a", 0.0635, 0.3921, 0.8714], ["H", "4a", 0.0929, 0.0294, 0.0657], ["H", "4a", 0.0946, 0.1832, 0.6628], ["H", "4a", 0.0912, 0.4756, 0.8348], ["H", "4a", 0.1864, 0.2764, 0.2774], ["H", "4a", 0.2284, 0.0621, 0.4598], ["H", "4a", 0.4064, 0.2695, 0.6801], ["H", "4a", 0.4128, 0.2362, 0.1419], ["H", "4a", 0.432, 0.1729, 0.8741], ["H", "4a", 0.4688, 0.4673, 0.0577], ["H", "4a", 0.477, 0.0679, 0.1909], ["O", "4a", 0.0032, 0.1248, 0.8427], ["O", "4a", 0.0828, 0.3198, 0.5872], ["O", "4a", 0.2211, 0.3112, 0.9832], ["O", "4a", 0.2749, 0.4855, 0.1938], ["O", "4a", 0.4166, 0.3544, 0.949], ["N", "4a", 0.1823, 0.4154, 0.651], ["N", "4a", 0.3378, 0.3205, 0.0306], ["N", "4a", 0.3918, 0.4415, 0.5286], ["Cl", "4a", 0.1869, 0.153, 0.1842], ["Cl", "4a", 0.3368, 0.0459, 0.8193]], "relaxed_in": "r²SCAN+rVV10", "starting_structure": "a measured one from the Crystallography Open Database"}, "ground_state": {"method": "r²SCAN+rVV10", "program": "our DFT code", "energy_above_hull_meV_per_atom": 345, "magnetic_order": "none"}, "notes_on_the_results": {"notes": ["What a shell has below the lowest energy that is counted, as in the 2s bands of N, O and F, is left out, so its count can be short. That limit may run through a band here, so the marks and centres of N 2p may depend on it."]}, "run_times": {"this_property": ["Our DFT code, r²SCAN+rVV10 single point with density of states (76 atoms, 36 k-points, 392-point k-mesh for the density of states): 5.9 min on 16 vCPUs (AMD EPYC)."]}}